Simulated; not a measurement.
{"formula": "MnPdCu2", "space_group": "Pmmn", "property": "Bader charges", "method": {"name": "r²SCAN, with Bader's analysis of the density", "program": "our DFT code", "known_error": "In our tests on over 100 crystals, our DFT code's and VASP's mean charges of an element differed by 0.01 e in the median, and by about 0.3 e at most, in perchlorates, where our DFT code's match a calculation with all the electrons."}, "notes": ["A Bader charge is not an oxidation state: in a salt it's usually smaller, and in an alloy it also counts how the atoms share the space.", "Our own script averages the atoms' charges, and gives any maximum of the density on a bond between two like atoms of a non-metal or metalloid to those atoms.", "Electrons between the atoms, as in an electride, count as an atom's unless the density has a maximum there.", "The remaining notes are on the crystal's structure and ground state.", "r²SCAN can give a metal moments that are too large, or that the real one lacks, and can choose the wrong order."], "structure": {"origin_choice": 2, "cell": {"a": 4.335, "b": 5.276, "c": 4.624}, "sites": [["Mn", "2a", 0.25, 0.25, 0.1649], ["Pd", "2b", 0.25, 0.75, 0.1693], ["Cu", "4e", 0.25, 0.5001, 0.6592]], "relaxed_in": "r²SCAN", "starting_structure": "a calculated one from the Open Quantum Materials Database"}, "values": {"mean_charges_e": {"Mn": 0.82, "Pd": -0.66, "Cu": -0.08}, "mean_basin_volumes_Å3": {"Mn": 11.1, "Pd": 17.0, "Cu": 12.4}}, "ground_state": {"method": "r²SCAN", "program": "our DFT code", "energy_above_hull_meV_per_atom": 79, "magnetic_order": "ferromagnetic"}, "run_times": {"this_property": ["Our DFT code, r²SCAN single point with Bader charges (8 atoms, 864 k-points, spin-polarised): 57 s on 16 vCPUs (Intel Xeon)."]}}